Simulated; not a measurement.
{"property": "formation energy and charge levels of a defect in a 2D semiconductor or insulator", "host": "monolayer SnS (puckered)", "formula": "SnS", "defect": "Sb on a site of Sn", "symbol": "Sb_Sn", "series": ["Atoms on a site of Sn, in monolayer SnS, with what is put in changing", "Monolayers with Sb on the site of a cation, with the host changing"], "method": "Plane-wave PAW DFT in our DFT code, on a free-standing monolayer that repeats only in its plane, with no symmetry and no vibrations. r²SCAN+rVV10 made 68 rough relaxations in a cell of 48 sites at one k-point, from different sites, remade bonds, random moves and net spins, and from the lowest neutral shapes among 120 relaxations in the learned potential PET-MAD and in another. r²SCAN+rVV10 relaxed the lowest few at each charge in the main cell of 100 sites at Γ, and HSE06, which has no dispersion here, relaxed the lowest few of those, and each charge's shape at the next. r²SCAN+rVV10 also tried HSE06's lowest. rev-vdW-DF2 relaxed only r²SCAN+rVV10's lowest, or failing that HSE06's. Each of these three functionals has its own lattice, which is held. Forces were brought under 0.025 eV/Å. The charges from −2 to +2 were tried. The screened hybrid is a single point on HSE06's structure. It is r²SCAN with a share of exact exchange that follows the sheet's calculated screening, from 10% at short range to 100% at long range. Spin–orbit coupling is only in the values that name it, which are single points with any moment along the normal. Each listed charge's lowest state in the main cell was tested by our DFT code's search for lower electronic states. A charged cell is corrected to a lone defect by our own form of the dielectric-slab correction (after Komsa and others, Phys. Rev. X 4, 031044), with r²SCAN+rVV10's static polarisabilities and the far atoms' potentials.", "lab_check_and_known_error": "This kind missed its lab check for levels, sites and ionisation energies, and passed it for the type of doping. The levels were measured by tunnelling in Mo and W dichalcogenides on substrates, while these sheets are free, and are themselves uncertain by 0.1 to 0.35 eV. With spin–orbit shifts added, HSE06's one-electron levels missed 21 measured depths by 0.30 eV on average (14% of the gap, against a mark of 10%), mostly by being shallower, and ordered 87% of clearly different pairs rightly. Its charge transition levels missed 12 by 0.29 eV (15%), the screened hybrid's by 0.27 (14%), and both ordered only 55% rightly. HSE06 had the measured type of doping in 24 of 26 cases, and the site, shape or spin in 10 of 14, some of them measured on thicker crystals, and two hosts' ionisation energies missed by 3% on average. Before doubtful measurements were set aside those were 25 of 29, 10 of 15 and, for three hosts, 6%. No formation energy was checked against a measurement. In r²SCAN+rVV10, and mostly in Mo and W dichalcogenides, a cell about twice as large moved formation energies and levels by 0.02 eV on average (under 1% of the mean energy or gap), though a shallow carrier's can move by 0.2. In that functional VASP repeated 49 formation energies to 0.02 eV on average (0.7% of their mean size), and 99 levels to under 0.01 eV (0.3% of the gap). In 59 cases from across this kind, a search with three times the starts found an HSE06 state that was over 0.1 eV lower (4% of a typical gap) at 10 of 195 charges, by up to 0.85 eV, though at none in a Mo or W dichalcogenide.", "definitions": "A defect counts as named while its guests stay near their sites and no other atom leaves its own by most of a bond. Other defects of the same atoms, such as swaps, weren't searched in full. Charge transition levels are thermodynamic, between the lowest shapes and spins found at each charge, and include the weakly screened energy of charging a sheet in vacuum. Of the band gaps, only the screened hybrid's and G₀W₀'s have that energy too, so a level just beyond another method's edge (a negative depth) can be inside a free sheet's gap. The screened hybrid's depths can be a few tenths of an eV too large, as its gap is mostly wider than G₀W₀'s and lacks spin–orbit coupling. A substrate or a dielectric would narrow the gap, and make donors and acceptors shallower. A carrier spreads over the cell if its mean weight on the outer half of the atoms is over 60% of that on all. A charge that is only such a carrier isn't counted, and a method that doesn't hold a charge has no value for its levels. A defect that is positive at mid-gap acts as a donor, and one that is negative as an acceptor, while a neutral one may still be a deep trap. There two charges are given where a level lies within 0.1 eV, and a neutral defect's spread carrier counts as given up. The screening length is 2π times the in-plane polarisability. One-electron levels are Kohn–Sham eigenvalues above that method's valence band, aligned by the far atoms with no charge correction. They're among the ten bands on either side of the last filled one, less those that spread over the cell. Without spin or spin–orbit coupling each holds two electrons. HSE06's solid reservoirs have r²SCAN+rVV10's cells, which are scaled to its own minimum unless they hold layers, chains or molecules. In a limit that is rich in one of the host's elements, the monolayer sets the other's, and no further compound is considered. A method in which the monolayer is unstable against its elements has no such limits. Heights count from the bent sheet, and nearest atoms are in Å from the defect's middle, with z along the normal. Moments are Hirshfeld's. A small v is a vacancy.", "notes": ["Sb_Sn(-2) bends or strains the whole cell, so its energy depends on the cell's size.", "Sb_Sn(-2) fits the model of its charge poorly, so its correction is less sure.", "At the charge +2, r²SCAN+rVV10 didn't hold a further hole at the defect.", "In the screened hybrid the charge -2 isn't listed as stable, since it's the lowest only at Fermi levels where the perfect sheet itself traps carriers, or within 0.05 eV of those."], "host_values": {"lattice_constants_Å": {"HSE06": [3.965, 4.439], "r²SCAN+rVV10": [3.959, 4.353], "rev-vdW-DF2": [4.053, 4.243]}, "bonds_in_HSE06_Å": {"Sn–S": [2.57, 2.66]}, "band_gap_eV": {"HSE06": 2.23, "screened hybrid": 3.08, "r²SCAN+rVV10": 1.87, "rev-vdW-DF2": 1.51, "r²SCAN+rVV10 with spin–orbit coupling": 1.79, "G₀W₀ from r²SCAN, on HSE06's structure": 3.07}, "valence_band_from_the_vacuum_eV": {"HSE06": -5.21, "screened hybrid": -5.67, "r²SCAN+rVV10": -4.95, "rev-vdW-DF2": -4.79, "r²SCAN+rVV10 with spin–orbit coupling": -4.96}, "static_screening_length_in_r²SCAN+rVV10_Å": 79.6, "carriers_trapped_by_the_perfect_sheet": {"about": "In the same cells and methods, the sheet with no defect was searched for a pair of holes or of electrons that traps itself, from joined atoms and broken bonds, and in HSE06 for a single carrier, from a few distortions. A positive depth means that they are lower trapped than in the band, and a negative one that the state is metastable. No barrier to trapping was calculated, and none of this was checked against a measurement.", "states": [{"carriers": "an electron", "structure_in_HSE06": "Of the host's atoms, these have drawn together: S–Sn from 3.37 to 2.67 Å. Of the host's atoms, these have drawn apart: S–Sn from 2.66 to 3.12 Å, S–Sn from 2.66 to 3.15 Å and S–Sn from 2.66 to 3.26 Å. The sheet bends by 0.3 Å across the cell. The largest moment is 0.31 μB, on Sn.", "transition": "(0/-1)", "below_the_conduction_band_eV": {"HSE06": -0.44, "screened hybrid": -0.01}}, {"carriers": "two electrons", "structure_in_HSE06": "Of the host's atoms, these have drawn together: S–Sn from 3.37 to 2.61 Å, S–Sn from 3.37 to 2.69 Å, S–Sn from 3.37 to 2.75 Å and Sn–Sn from 4.16 to 3.01 Å. Of the host's atoms, these have drawn apart: S–Sn from 2.66 to 3.18 Å, S–Sn from 2.66 to 3.24 Å and S–Sn from 2.66 to 3.52 Å. The sheet bends by 0.4 Å across the cell.", "transition": "(0/-2)", "below_the_conduction_band_eV": {"HSE06": -0.16, "screened hybrid": 0.28, "r²SCAN+rVV10": -0.3}}, {"carriers": "a hole", "structure_in_HSE06": "No bond is made or broken. The sheet bends by 0.2 Å across the cell. The largest moment is 0.32 μB, on Sn.", "transition": "(+1/0)", "above_the_valence_band_eV": {"HSE06": -0.15, "screened hybrid": 0.23}}, {"carriers": "two holes", "structure_in_HSE06": "Of the host's atoms, these have drawn together: S–Sn from 3.37 to 2.60 Å (×2). Of the host's atoms, these have drawn apart: S–Sn from 2.66 to 3.47 Å (×2). The sheet bends by 0.5 Å across the cell.", "transition": "(+2/0)", "above_the_valence_band_eV": {"HSE06": -0.08, "screened hybrid": 0.26, "r²SCAN+rVV10": -0.36}}]}, "formation_energy_eV_per_formula_unit": {"HSE06": -0.82, "r²SCAN+rVV10": -0.77, "rev-vdW-DF2": -0.83}}, "formation_energy_when_neutral_eV": {"from solid Sb (R-3m) and α-Sn": {"HSE06": 1.42, "r²SCAN+rVV10": 1.48, "rev-vdW-DF2": 1.42}, "on the two limits": "They are lower bounds, since a guest's own compounds with the host's elements may form first, which can raise them by several eV.", "Sn-rich, with Sb from solid Sb (R-3m)": {"HSE06": 1.42, "r²SCAN+rVV10": 1.48, "rev-vdW-DF2": 1.42}, "S-rich, with Sb from solid Sb (R-3m)": {"HSE06": 0.6, "r²SCAN+rVV10": 0.71, "rev-vdW-DF2": 0.59}}, "charge_with_the_Fermi_level_at_mid_gap": {"HSE06": "+1", "screened hybrid": "+1", "r²SCAN+rVV10": "+1", "rev-vdW-DF2": "+1"}, "charges_stable_within_the_gap": {"HSE06": [1, -1], "screened hybrid": [1, -1]}, "charge_transition_levels": [{"transition": "(+1/0)", "from_the_vacuum_eV": {"HSE06": -3.57, "screened hybrid": -3.68, "r²SCAN+rVV10": -3.62, "rev-vdW-DF2": -3.63, "r²SCAN+rVV10 with spin–orbit coupling": -3.65}, "above_the_valence_band_eV": {"HSE06": 1.64, "screened hybrid": 1.99, "r²SCAN+rVV10": 1.33, "rev-vdW-DF2": 1.16, "r²SCAN+rVV10 with spin–orbit coupling": 1.31}, "below_the_conduction_band_eV": {"HSE06": 0.59, "screened hybrid": 1.09, "r²SCAN+rVV10": 0.54, "rev-vdW-DF2": 0.34, "r²SCAN+rVV10 with spin–orbit coupling": 0.48}, "notes_on_the_results": {"caution": ["In HSE06 the charge 0 is never the lowest (negative U)."]}}, {"transition": "(0/-1)", "from_the_vacuum_eV": {"HSE06": -3.8, "screened hybrid": -3.8, "r²SCAN+rVV10": -3.75, "rev-vdW-DF2": -3.61, "r²SCAN+rVV10 with spin–orbit coupling": -3.77}, "above_the_valence_band_eV": {"HSE06": 1.41, "screened hybrid": 1.87, "r²SCAN+rVV10": 1.2, "rev-vdW-DF2": 1.18, "r²SCAN+rVV10 with spin–orbit coupling": 1.19}, "below_the_conduction_band_eV": {"HSE06": 0.82, "screened hybrid": 1.22, "r²SCAN+rVV10": 0.67, "rev-vdW-DF2": 0.33, "r²SCAN+rVV10 with spin–orbit coupling": 0.59}, "notes_on_the_results": {"caution": ["In HSE06 the charge 0 is never the lowest (negative U)."]}}, {"transition": "(-1/-2)", "from_the_vacuum_eV": {"HSE06": -2.53, "screened hybrid": -2.67, "r²SCAN+rVV10": -2.65, "r²SCAN+rVV10 with spin–orbit coupling": -2.67}, "above_the_valence_band_eV": {"HSE06": 2.68, "screened hybrid": 3.0, "r²SCAN+rVV10": 2.31, "r²SCAN+rVV10 with spin–orbit coupling": 2.29}, "below_the_conduction_band_eV": {"HSE06": -0.45, "screened hybrid": 0.08, "r²SCAN+rVV10": -0.44, "r²SCAN+rVV10 with spin–orbit coupling": -0.5}, "notes_on_the_results": {"caution": ["In HSE06 and the screened hybrid the perfect sheet's own level for trapped electrons is deeper than this one or within 0.2 eV of it, so in this step the defect holds them little better, if at all."]}}, {"transition": "(+1/-1)", "from_the_vacuum_eV": {"HSE06": -3.68, "screened hybrid": -3.74, "r²SCAN+rVV10": -3.69, "rev-vdW-DF2": -3.62, "r²SCAN+rVV10 with spin–orbit coupling": -3.71}, "above_the_valence_band_eV": {"HSE06": 1.53, "screened hybrid": 1.93, "r²SCAN+rVV10": 1.27, "rev-vdW-DF2": 1.17, "r²SCAN+rVV10 with spin–orbit coupling": 1.25}, "below_the_conduction_band_eV": {"HSE06": 0.71, "screened hybrid": 1.15, "r²SCAN+rVV10": 0.6, "rev-vdW-DF2": 0.33, "r²SCAN+rVV10 with spin–orbit coupling": 0.54}}], "agreement_of_the_methods": "HSE06, r²SCAN+rVV10 and rev-vdW-DF2 agree on the sign of the formation energy from the elements, and span 0.06 eV, or 4% of the largest. HSE06, screened hybrid, r²SCAN+rVV10 and rev-vdW-DF2 agree on its charge at mid-gap. From the vacuum, the 4 functionals' (+1/0) levels span 0.11 eV, or 5% of HSE06's gap. From the vacuum, the 4 functionals' (0/-1) levels span 0.19 eV, or 9% of HSE06's gap. From the vacuum, the 3 functionals' (-1/-2) levels span 0.14 eV, or 6% of HSE06's gap. From the vacuum, the 4 functionals' (+1/-1) levels span 0.12 eV, or 5% of HSE06's gap.", "states": [{"charge": 1, "method": "HSE06", "net_spin_μB": 0, "structure": "One Sb lies 0.23 Å inwards from a site of Sn, with 3 S at 2.42 and 2.50 (×2) Å.", "Bader_charges_e": ["Sb +1.27"], "one_electron_levels_in_the_gap_eV": {"HSE06": [], "r²SCAN+rVV10 with spin–orbit coupling": []}, "charge_correction_eV": 0.52, "nearest_atoms": ["Sb 0.00 0.00 1.15", "S 0.00 0.53 -1.22", "S 1.90 -1.62 0.99", "S -1.89 -1.62 0.99", "S -1.97 2.68 1.01", "S 1.97 2.68 1.01"]}, {"charge": 0, "method": "HSE06", "net_spin_μB": 1, "structure": "One Sb lies 0.05 Å inwards and 0.28 Å sideways from a site of Sn, with 2 S at 2.43 and 2.49 Å. From it, that site's other neighbours are 1 S at 3.26 Å. The sheet bends by 0.2 Å across the cell.", "largest_moments_μB": ["Sb 0.57", "S 0.08"], "Bader_charges_e": ["Sb +0.90"], "one_electron_levels_in_the_gap_eV": {"HSE06": ["0.84: up, filled, 43% on Sb, 38% on S, 19% on Sn", "1.96: down, empty, 35% on Sn, 34% on S, 31% on Sb"], "r²SCAN+rVV10 with spin–orbit coupling": ["0.87: filled", "1.64: empty"]}, "nearest_atoms": ["Sb 0.00 0.00 1.52", "S -0.19 0.47 -0.85", "S 1.73 -1.76 1.18", "S -2.44 -2.14 1.19", "S -2.19 2.68 1.26", "S 1.76 2.83 1.17", "Sn 3.73 0.05 1.55", "Sn -4.21 -0.24 1.59"], "next_states_found": [{"higher_by_eV": {"HSE06": 0.08}, "net_spin_μB": 1, "structure": "One Sb lies 0.14 Å outwards and 0.09 Å sideways from a site of Sn, with 2 S at 2.49 Å. From it, that site's other neighbours are 1 S at 3.04 Å."}]}, {"charge": -1, "method": "HSE06", "net_spin_μB": 0, "structure": "One Sn lies 0.34 Å outwards and 1.03 Å sideways from a site of Sn, with 2 S at 2.56 and 2.69 Å and 1 Sb at 2.93 Å. From it, that site's other neighbours are 2 S at 3.53 and 4.04 Å. One Sb lies 0.13 Å outwards and 0.62 Å sideways from a site of Sn, with 2 S at 2.46 Å and 1 Sn at 2.93 Å. From it, that site's other neighbours are 1 S at 3.53 Å. Those two sites are 3.97 Å apart, in one plane of atoms. The sheet bends by 0.5 Å across the cell.", "Bader_charges_e": ["Sn +0.78", "Sb +0.63"], "one_electron_levels_in_the_gap_eV": {"HSE06": ["0.42: filled, 40% on Sn, 32% on S, 28% on Sb"], "r²SCAN+rVV10 with spin–orbit coupling": ["0.36 (×2): filled"]}, "charge_correction_eV": 0.49, "nearest_atoms": ["Sn 1.38 0.49 2.16", "Sb -1.38 -0.49 1.92", "S 1.87 0.22 -0.33", "S -1.83 0.18 -0.40", "S -0.17 -2.59 1.41", "S 0.13 2.74 1.37", "S 4.11 -2.39 1.42", "S -4.16 -2.54 1.24", "S 4.01 2.60 1.46", "S -3.94 2.53 1.54", "Sn -3.89 1.88 -0.92", "Sn 0.05 1.91 -1.10", "Sn 3.90 1.87 -0.98", "Sn 3.95 -2.50 -1.09", "Sn -5.88 -0.66 1.75", "Sn 5.91 -0.58 1.80", "Sn -0.05 -2.61 -1.14"], "next_states_found": [{"higher_by_eV": {"HSE06": 0.04}, "net_spin_μB": 0, "structure": "One Sb lies 0.10 Å outwards and 0.63 Å sideways from a site of Sn, with 2 S at 2.45 and 2.52 Å and 1 Sn at 2.93 Å. From it, that site's other neighbours are 1 S at 3.58 Å. Of the host's atoms, these have drawn apart: S–Sn from 2.66 to 3.35 Å. The sheet bends by 0.4 Å across the cell."}]}, {"charge": -2, "method": "HSE06", "net_spin_μB": 1, "structure": "One Sn lies 0.46 Å outwards and 0.98 Å sideways from a site of Sn, with 2 S at 2.60 and 2.69 Å and 1 Sb at 2.88 Å. From it, that site's other neighbours are 2 S at 3.55 and 4.07 Å. One Sb lies 0.63 Å outwards and 0.82 Å sideways from a site of Sn, with 1 S at 2.45 Å and 1 Sn at 2.88 Å. From it, that site's other neighbours are 2 S at 3.14 and 3.63 Å. Those two sites are 3.96 Å apart, in one plane of atoms. Of the host's atoms, these have drawn together: S–Sn from 3.37 to 2.80 Å. The sheet bends by 0.5 Å across the cell.", "largest_moments_μB": ["Sb 0.63", "S 0.10"], "Bader_charges_e": ["Sn +0.72", "Sb +0.25"], "one_electron_levels_in_the_gap_eV": {"HSE06": ["0.41: up, filled, 40% on Sn, 32% on Sb, 28% on S", "0.99: up, filled, 48% on Sb, 33% on S, 19% on Sn", "0.54: down, filled, 42% on Sn, 32% on Sb, 27% on S", "2.13: down, empty, 39% on Sn, 31% on Sb, 29% on S"], "r²SCAN+rVV10 with spin–orbit coupling": ["0.35: filled", "0.45: filled", "0.94: filled", "1.66: empty"]}, "charge_correction_eV": 2.09, "nearest_atoms": ["Sn 1.32 0.57 2.31", "Sb -1.32 -0.57 2.44", "S 1.78 0.17 -0.21", "S -1.98 0.22 -0.52", "S -0.18 -2.55 1.54", "S 0.04 2.77 1.42", "S 4.08 -2.29 1.49", "S -4.23 -2.41 1.30", "S -4.03 2.59 1.43", "S 3.93 2.70 1.45", "Sn 3.72 1.87 -0.95", "Sn -3.88 1.87 -1.06", "Sn -0.09 1.82 -1.07", "Sn -0.13 -2.39 -1.01", "Sn 3.86 -2.39 -1.02", "Sn -5.93 -0.51 1.74", "Sn 5.86 -0.45 1.83"]}], "lowest_neutral_shapes_of_the_search": [{"method": "r²SCAN+rVV10, roughly, in the small cell", "above_the_lowest_eV": 0.0, "net_spin_μB": 1, "structure": "One Sb lies 0.27 Å sideways from a site of Sn, with 2 S at 2.43 and 2.52 Å. From it, that site's other neighbours are 1 S at 3.19 Å."}, {"method": "r²SCAN+rVV10, roughly, in the small cell", "above_the_lowest_eV": 0.0, "net_spin_μB": 1, "structure": "One Sb lies 0.11 Å outwards and 0.10 Å sideways from a site of Sn, with 2 S at 2.50 Å. From it, that site's other neighbours are 1 S at 2.99 Å."}], "run_times": ["r²SCAN+rVV10 single point in our DFT code (48 atoms): 20 s on 4 vCPUs (AMD EPYC).", "r²SCAN+rVV10 rough relaxations of the search, up to eight in turn, in our DFT code, 16 runs (48 atoms): 107 to 2,925 s each on 4 vCPUs (AMD EPYC, Intel Xeon).", "relaxations with a learned potential, and not DFT (48 atoms): 9 s on one shared H100.", "relaxations with the learned potential PET-MAD, and not DFT (48 atoms): 82 s on 16 vCPUs (AMD EPYC).", "r²SCAN+rVV10 single point in our DFT code, 6 runs (100 atoms): 27 to 95 s each on 16 vCPUs (AMD EPYC, Intel Xeon).", "r²SCAN+rVV10 relaxation in our DFT code, 7 runs (100 atoms): 71 to 346 s each on 16 vCPUs (AMD EPYC, Intel Xeon).", "HSE06 single point in our DFT code (100 atoms): 14 s on one H100.", "HSE06 relaxation in our DFT code, 13 runs (100 atoms): 149 to 1,166 s each on 16 vCPUs (AMD EPYC, Intel Xeon).", "HSE06 search for a lower electronic state in our DFT code, 2 runs (100 atoms): 23 to 31 s each on one H200.", "r²SCAN+rVV10 search for a lower electronic state in our DFT code, 5 runs (100 atoms): 129 to 216 s each on 16 vCPUs (AMD EPYC, Intel Xeon).", "screened hybrid single point in our DFT code (100 atoms): 29 s on one H100.", "screened hybrid single point with a search for a lower electronic state in our DFT code, 2 runs (100 atoms): 31 to 72 s each on one H200.", "rev-vdW-DF2 single point in our DFT code (100 atoms): 29 s on 16 vCPUs (AMD EPYC).", "rev-vdW-DF2 relaxation with a search for a lower electronic state in our DFT code, 4 runs (100 atoms): 59 to 449 s each on 16 vCPUs (AMD EPYC, Intel Xeon).", "r²SCAN+rVV10 spin–orbit single point in our DFT code (100 atoms): 15 s on one H200.", "r²SCAN+rVV10 spin–orbit single point with a search for a lower electronic state in our DFT code, 2 runs (100 atoms): 13 to 26 s each on one H100.", "HSE06 search for a lower electronic state in our DFT code, 2 runs (100 atoms): 679 to 1,175 s each on 16 vCPUs (AMD EPYC, Intel Xeon).", "r²SCAN+rVV10 spin–orbit single point with a search for a lower electronic state in our DFT code, 2 runs (100 atoms): 11 to 23 s each on one H200.", "HSE06 search for a lower electronic state in our DFT code (100 atoms): 32 s on one H100.", "screened hybrid single point with a search for a lower electronic state in our DFT code, 2 runs (100 atoms): 42 to 95 s each on one H100.", "HSE06 search for a lower electronic state in our DFT code (100 atoms): 577 s on 32 vCPUs (Intel Xeon)."]}